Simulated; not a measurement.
{"formula": "LaIr2B2C", "space_group": "I4/mmm", "property": "plasma frequency and Fermi velocity", "method": {"name": "r²SCAN", "program": "The DFT code and BoltzTraP2 26.3.1", "known_error": "In our tests on 28 metals, its plasma frequencies missed the measured ones by 13% in the median and were mostly too high, most of all in the magnets Fe and FeSn, at 1.7 and 2.6 times the measured."}, "notes": ["BoltzTraP2 interpolated the bands from 264 irreducible k-points. The sums over the Fermi surface are at 300 K, without spin–orbit coupling. The plasma frequency is Drude's, unscreened. All electrons are taken to have one mean free path λ, which isn't calculated. Correlations that make electrons heavier are left out."], "structure": {"cell": {"a": 3.875, "c": 10.494}, "sites": [["La", "2a", 0, 0, 0], ["Ir", "4d", 0, 0.5, 0.25], ["B", "4e", 0, 0, 0.3554], ["C", "2b", 0, 0, 0.5]], "relaxed_in": "r²SCAN", "starting_structure": "a calculated one from the Materials Project"}, "values": {"plasma_frequency_eV": 4.78, "rms_fermi_velocity_1e5_m_per_s": 5.55, "resistivity_times_mean_free_path_1e-16_ohm_m2": 12.8, "lowest_plasma_frequency_eV": 3.65, "highest_plasma_frequency_eV": 5.26, "resistivity_times_mean_free_path_along_best_axis_1e-16_ohm_m2": 11.2, "resistivity_times_mean_free_path_along_worst_axis_1e-16_ohm_m2": 17.9}, "ground_state": {"method": "r²SCAN", "program": "dft", "energy_above_hull_meV_per_atom": 68, "magnetic_order": "none"}, "notes_on_the_results": {"notes": ["The plasma frequency is 5.26 eV in the ab plane and 3.65 along c, with a root mean square of 4.78.", "The resistivity times λ is 11.2 × 10⁻¹⁶ Ω m² in the ab plane and 17.9 along c, with a harmonic mean of 12.8."]}, "run_times": {"this_property": ["r²SCAN single point with band energies, 3 runs (6 atoms, 576 k-points): from 4 s (bands at 89 k-points) to 12 s (bands at 320 k-points) on 4 vCPUs (AMD EPYC), summing to 26 s.", "BoltzTraP2, band interpolation and Boltzmann transport, 2 runs (6 atoms, 6 bands): 10 s (89 irreducible k-points) and 11 s (264 irreducible k-points) on 4 vCPUs (Intel Xeon).", "Together these used 3.1 vCPU-minutes."]}}